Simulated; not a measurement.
{"formula": "ScHfCo2", "space_group": "P4/mmm", "property": "plasma frequency and Fermi velocity", "method": {"name": "r²SCAN", "program": "The DFT code and BoltzTraP2 26.3.1", "known_error": "In our tests on 28 metals, its plasma frequencies missed the measured ones by 13% in the median and were mostly too high, most of all in the magnets Fe and FeSn, at 1.7 and 2.6 times the measured."}, "notes": ["BoltzTraP2 interpolated the bands from 315 irreducible k-points. The sums over the Fermi surface are at 300 K, without spin–orbit coupling. The plasma frequency is Drude's, unscreened. All electrons are taken to have one mean free path λ, which isn't calculated. Correlations that make electrons heavier are left out.", "These are the figures of the magnetic order that is given, and can change much with that order.", "The remaining notes are on the crystal's structure and ground state.", "r²SCAN can give a metal moments that are too large, or that the real one lacks, and can choose the wrong order."], "structure": {"cell": {"a": 4.46, "c": 3.143}, "sites": [["Sc", "1a", 0, 0, 0], ["Hf", "1c", 0.5, 0.5, 0], ["Co", "2e", 0, 0.5, 0.5]], "relaxed_in": "r²SCAN", "starting_structure": "a calculated one from the Open Quantum Materials Database"}, "values": {"plasma_frequency_eV": 4.94, "rms_fermi_velocity_1e5_m_per_s": 6.32, "resistivity_times_mean_free_path_1e-16_ohm_m2": 12.9, "lowest_plasma_frequency_eV": 4.88, "highest_plasma_frequency_eV": 4.97, "resistivity_times_mean_free_path_along_best_axis_1e-16_ohm_m2": 12.7, "resistivity_times_mean_free_path_along_worst_axis_1e-16_ohm_m2": 13.2, "spin_polarisation_of_current_percent": 71}, "ground_state": {"method": "r²SCAN", "program": "dft", "energy_above_hull_meV_per_atom": 0, "magnetic_order": "ferromagnetic"}, "notes_on_the_results": {"notes": ["The plasma frequency is 4.97 eV in the ab plane and 4.88 along c, with a root mean square of 4.94.", "The resistivity times λ is 12.7 × 10⁻¹⁶ Ω m² in the ab plane and 13.2 along c, with a harmonic mean of 12.9.", "The mean plasma frequency is 4.57 eV for the majority spin and 1.88 eV for the minority spin, which add in squares. In these sums the two spins have 0.29 and 0.07 states per eV and atom, with root-mean-square velocities of 6.53 and 5.36 × 10⁵ m/s. With one relaxation time, the current's spin polarisation is 71%, in favour of the majority spin."]}, "run_times": {"this_property": ["r²SCAN single point with band energies, 3 runs (4 atoms, 3,328 k-points, spin-polarised): from 10 s (bands at 315 k-points) to 17 s (bands at 125 k-points) on 16 vCPUs, summing to 40 s.", "BoltzTraP2, band interpolation and Boltzmann transport, 2 runs (4 atoms, 9 bands): 14 s (125 irreducible k-points) and 14 s (315 irreducible k-points) on 4 vCPUs (AMD EPYC).", "Together these used 13 vCPU-minutes."]}}